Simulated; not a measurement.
{"formula": "K2AgCuCl5", "space_group": "Cmc2_1", "property": "Bader charges", "method": {"name": "r²SCAN+U+rVV10 (U = 3 eV on Cu), with Bader's analysis of the density", "program": "our DFT code", "known_error": "In our tests on over 100 crystals, our DFT code's and VASP's mean charges of an element differed by 0.01 e in the median, and by about 0.3 e at most, in perchlorates, where our DFT code's match a calculation with all the electrons."}, "notes": ["Sites are numbered by element in the order of the structure's list, and are given only where an element's atoms differ by 0.05 e or more.", "A Bader charge is not an oxidation state: in a salt it's usually smaller, and in an alloy it also counts how the atoms share the space.", "Our own script averages the atoms' charges, and gives any maximum of the density on a bond between two like atoms of a non-metal or metalloid to those atoms.", "Electrons between the atoms, as in an electride, count as an atom's unless the density has a maximum there.", "The remaining notes are on the crystal's structure and ground state.", "r²SCAN+U+rVV10 can choose the wrong magnetic order, or give one to a crystal that really has none."], "caution": "The crystal's structure or ground state is in some doubt; see the notes after the results.", "structure": {"cell": {"a": 4.021, "b": 17.986, "c": 12.216}, "sites": [["K", "4a", 0, 0.1296, 0], ["K", "4a", 0, 0.1207, 0.3671], ["Ag", "4a", 0, 0.2119, 0.7018], ["Cu", "4a", 0, 0.4447, 0.1142], ["Cl", "4a", 0, 0.0386, 0.6945], ["Cl", "4a", 0, 0.2959, 0.3371], ["Cl", "4a", 0, 0.3137, 0.0584], ["Cl", "4a", 0, 0.358, 0.6846], ["Cl", "4a", 0, 0.5008, 0.951]], "relaxed_in": "r²SCAN+U+rVV10 (U = 3 eV on Cu)", "starting_structure": "a calculated one from the Alexandria database"}, "values": {"mean_charges_e": {"K": 0.85, "Ag": 0.71, "Cu": 0.87, "Cl": -0.66}, "charges_of_unlike_sites_e": {"Cl1": -0.58, "Cl2": -0.63, "Cl3": -0.64, "Cl4": -0.76, "Cl5": -0.67}, "mean_basin_volumes_Å3": {"K": 19.9, "Ag": 18.8, "Cu": 13.1, "Cl": 29.8}}, "ground_state": {"method": "r²SCAN+U+rVV10", "program": "our DFT code", "energy_above_hull_meV_per_atom": 50, "magnetic_order": "antiferromagnetic", "kind_of_order_is_decided_in_this_method": false}, "notes_on_the_results": {"notes": ["The remaining notes are on the crystal's structure and ground state.", "The crystal's relaxation moved far from the starting structure.", "The magnetic order is undecided, since the lowest states are too close to rank with confidence.", "The crystal comes out as a metal with its U, which suits insulators: a U favours moments, and an order of charges or orbitals that would open a gap can be missed."]}, "run_times": {"this_property": ["Our DFT code, r²SCAN+U+rVV10 single point with Bader charges (36 atoms, 96 k-points, spin-polarised): 5.5 min on 16 vCPUs (Intel Xeon)."]}}